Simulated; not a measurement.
{"formula": "VO2", "space_group": "Pnma", "property": "dielectric response", "method": {"name": "r²SCAN+U (U = 1 eV on V) finite displacements for the vibrations and the Born charges, by forces and Berry phases, and HSE06 perturbation theory for the electronic permittivity, at 0 K, in its magnetic order", "program": "dft", "known_error": "In our tests of this method on magnetic insulators in which HSE06 gave a value, most of them with a U, the electronic permittivity was typically 5% from the measured one (12 crystals, whose mean errors reached 10%), and the static one typically 7% (15, many measured at room temperature, whose mean errors reached 21%)."}, "notes": ["Perturbation theory here doesn't take r²SCAN with spin, so the electronic permittivity is HSE06's, on the same structure.", "The indices and the reflectance, at normal incidence, hold well below the gap and above the vibrations, and the polarisability is by Clausius and Mossotti's relation. A single permittivity is a mean over directions, and the single index and the reflectance follow from the mean electronic permittivity. The principal indices are listed lowest first, and the birefringence is their spread.", "Tensors have x along a and y in the plane of a and b, and a Born tensor is that of the atom at its site's listed position, with a row for each direction of the field. An element's sites are numbered in the structure's order.", "The listed frequencies are harmonic, at Γ and transverse, with each degenerate set given once. Stability away from Γ wasn't calculated.", "The remaining notes are on the crystal's structure and ground state.", "A crystal with this formula and space group has been made, but this one began from another, predicted structure, and needn't have the same arrangement of atoms.", "r²SCAN+U can choose the wrong magnetic order, or give one to a crystal that really has none.", "A U can give moments to a compound with one d electron that really has none, as it does the metal SrVO₃, and VO₂, whose ions really pair."], "caution": "Some of these results are doubtful; see the notes after them.", "values": {"static_permittivity": 7.27, "electronic_permittivity": 4.11, "ionic_permittivity": 3.16, "refractive_index": 2.03, "principal_refractive_indices": [1.962, 2.009, 2.106], "birefringence": 0.145, "reflectance_below_the_gap": 0.115, "electronic_polarisability_Å3_per_formula_unit": 5.54, "static_permittivity_tensor": [[6.2, 0, 0], [0, 8.22, 0], [0, 0, 7.38]], "electronic_permittivity_tensor": [[4.04, 0, 0], [0, 3.85, 0], [0, 0, 4.44]], "born_charges_e": [{"site": "V", "mean": 3.89, "tensor": [[3.51, 0, 0.25], [0, 4.12, 0], [-0.88, 0, 4.02]]}, {"site": "O1", "mean": -1.87, "tensor": [[-3.07, 0, -1.6], [0, -0.66, 0], [-1.95, 0, -1.88]]}, {"site": "O2", "mean": -2.02, "tensor": [[-0.44, 0, 0.15], [0, -3.47, 0], [-0.07, 0, -2.14]]}], "infrared_active_frequencies_cm-1": [133, 224, 277, 296, 321, 407, 493, 541, 585, 637, 834, 883], "permittivity_that_each_adds": [0.03, 0.0, 0.12, 0.13, 0.04, 0.01, 0.18, 1.33, 0.58, 0.15, 0.42, 0.18], "other_optical_frequencies_cm-1": [76, 131, 196, 199, 228, 228, 240, 278, 287, 288, 329, 382, 425, 468, 550, 584, 587, 663, 665, 824, 928], "highest_polar_longitudinal_frequency_cm-1": 966}, "measured": ["Measured on VO2 (P21/c): electronic permittivity 12 (295 K, infrared micro-transmission).", "Measured on VO2 (low-temperature phase, P21/c): highest zone-centre phonon 710 cm⁻¹ (infrared-active, E perpendicular to a_m, infrared spectroscopy).", "Measured on VO2 (P21/c): refractive index 2.59.", "Measured on VO2 (P21/c): refractive index 2.76 (at 3400 nm).", "Measured on VO2 (P21/c): refractive index 2.51 (at 630 nm).", "Measured on VO2 (monoclinic, P21/c): static permittivity 30 (low-temperature insulating phase, approximate)."], "structure": {"cell": {"a": 5.634, "b": 3.65, "c": 8.867}, "sites": [["V", "4c", -0.0284, 0.25, 0.1321], ["O", "4c", 0.203, 0.25, 0.2884], ["O", "4c", 0.4481, 0.25, 0.5818]], "relaxed_in": "r²SCAN+U (U = 1 eV on V)", "starting_structure": "a calculated one from the Alexandria database"}, "ground_state": {"method": "r²SCAN+U", "program": "dft", "energy_above_hull_meV_per_atom": 29, "magnetic_order": "ferromagnetic"}, "notes_on_the_results": {"notes": ["Of the 3.16 that the ions add to the mean permittivity, 1.33 comes from the vibration at 541 cm⁻¹ (kinetic energy 76% O and 24% V), 0.58 from that at 585 cm⁻¹ (74% O and 26% V) and 0.42 from that at 834 cm⁻¹ (72% O and 28% V). The lowest vibration that adds 0.1 or more is at 277 cm⁻¹ (54% V and 46% O), and adds 0.12. The polar vibrations' mean frequency, weighted by what each adds and taken over inverse squares, is 519 cm⁻¹. That leaves out those under 277 cm⁻¹, which together add only 0.03.", "The lowest optical vibration's kinetic energy is 52% V and 48% O, and the highest one's 80% O and 20% V.", "Where the gap without exact exchange is narrow or closed, as it is here, HSE06's electronic permittivity can be far off.", "The structure's symmetry forbids piezoelectricity.", "For comparison, the crystal was relaxed again and calculated wholly in PBEsol, with a U of 2.4 eV on V. Its volume there is 3.0% larger. That gives a mean electronic permittivity of 5.85 and a static one of 8.93, with the lowest vibration at 35 cm⁻¹. That relaxation, and any run in PBEsol with phonons or Berry phases, count in this record's times, but not in its values.", "The remaining notes are on the crystal's structure and ground state.", "The crystal's relaxation moved far from the starting structure.", "The crystal lies 29 meV per atom above another structure of this formula, one from our own calculations in space group P2_1/c.", "Another structure of this formula, a measured one (COD 3000344) in space group P2_1/c, lies 20 meV per atom below the crystal.", "The gap depends on the magnetic order: on the k-points of the final runs in r²SCAN+U, an order with opposed spins at +13.6 meV per V has a gap about 0.5 eV wider than the given order's."]}, "run_times": {"this_property": ["r²SCAN+U finite-difference Γ-point phonons with their ground state (12 atoms, 126 k-points, spin-polarised): 3.9 min on 16 vCPUs (AMD EPYC).", "r²SCAN+U single point with Berry-phase polarisation, 13 runs (12 atoms, 350 k-points, spin-polarised): 26 s to 1.9 min each on 16 vCPUs (AMD EPYC), summing to 18 min.", "HSE06 single point (12 atoms, 40 k-points, spin-polarised): 78 s on 16 vCPUs (AMD EPYC).", "HSE06 DFPT permittivity and Born charges with their ground state (12 atoms, 40 k-points, 160-point k-mesh for the field's response in a reduced basis, 384-point k-mesh for the sum of the electric susceptibility, 24-point k-mesh for the exact exchange in that response, spin-polarised): 60 min on 32 vCPUs (AMD EPYC).", "PBEsol+U single point, 6 runs (12 atoms, spin-polarised): from 9 s (36 k-points, light settings) to 32 s (256 k-points) on 4 vCPUs (AMD EPYC), summing to 1.7 min.", "PBEsol+U search for the lowest filling of the orbitals, 2 runs (12 atoms, 18 k-points, spin-polarised, light settings): 6 to 8 s each on 4 vCPUs (AMD EPYC).", "PBEsol+U relaxation (12 atoms, 96 k-points, spin-polarised, 9 steps): 22 s on 16 vCPUs (AMD EPYC).", "PBEsol+U single point with band energies (12 atoms, 210 k-points, bands at 149 k-points, spin-polarised): 15 s on 16 vCPUs (AMD EPYC).", "PBEsol+U single point with band energies, 2 runs (12 atoms, 210 k-points, spin-polarised): 22 s (bands at 8 k-points) and 25 s (bands at 25 k-points) on 4 vCPUs (AMD EPYC).", "PBEsol+U DFPT Γ-point phonons, permittivity and Born charges with their ground state (12 atoms, 126 k-points, 504-point k-mesh for the field's response in a reduced basis, 840-point k-mesh for the sum of the electric susceptibility, spin-polarised): 8.4 min on 16 vCPUs (AMD EPYC).", "Together these used 41 vCPU-hours."]}}